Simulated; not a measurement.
{"formula": "La2Ni5B4", "space_group": "C2/m", "property": "orbital make-up of the electronic states", "method": {"name": "r²SCAN, with Löwdin's projections of the states", "program": "our DFT code", "known_error": "In our tests on 61 crystals, our DFT code and VASP agreed within 0.05 eV on a centre and 1 point on a share nine times in ten, but another choice of orbitals often changes a share by 10 to 60% of itself, and typically moves a centre by 0.1 eV, or by 0.3 for an early metal's d and 0.7 for a metal's p."}, "notes": ["Our DFT code projects the states on free atoms' orbitals, made orthogonal by Löwdin's method, and our own script averages over energy, so counts and shares are approximate.", "A shell's centre is the mean energy of the middle 80% of its filled states, over all its element's atoms, and its marks are the means around their 10% and 90% points. Its count includes its share of the bonds, so a formally empty shell has one too.", "Energies are from the Fermi level, and states are counted down to −12 eV, or −17 for La 5d and B 2p. A shell may have gaps between its marks, so its centre is a mean and needn't be a level. Weight in a distant band can pull a mark far out, and the centre too.", "Densities of states are of both spins, and are converged to about 5%, except beside narrow peaks and in dips. Those at the Fermi level are averaged over about 0.1 eV, so beside a steep edge they take in its tail.", "The rest of the states lies in shells that aren't named, such as most elements' outer s, or in no orbital, as between the atoms. Most metals' empty p shells aren't projected on, so their neighbours' counts and shares take in part of that weight.", "The d shell of La is wide enough to take in part of the neighbours' states, so its weight in the filled states and at the Fermi level can be too high.", "The f shell of La is empty in the free atom, so its count is mixed in from other states, and its weight in the filled states and at the Fermi level depends much on the projection."], "values": {"filled_shells": {"La 5d": {"electrons_per_atom": 2.2, "centre_eV": -2.98, "lower_mark_eV": -7.3, "upper_mark_eV": -0.8}, "La 4f": {"electrons_per_atom": 0.2, "centre_eV": -2.05, "lower_mark_eV": -4.8, "upper_mark_eV": -0.5}, "Ni 3d": {"electrons_per_atom": 8.8, "centre_eV": -2.23, "lower_mark_eV": -4.0, "upper_mark_eV": -1.0}, "B 2p": {"electrons_per_atom": 2.7, "centre_eV": -4.34, "lower_mark_eV": -8.6, "upper_mark_eV": -1.1}}, "states_at_the_fermi_level_per_eV_per_atom": 0.42, "mean_states_per_eV_per_atom_in_ranges_from_the_fermi_level": {"−1.5 to 0 eV": 0.84, "−0.3 to 0 eV": 0.4, "0 to 0.3 eV": 0.47, "0 to 1.5 eV": 0.44}, "shares_at_the_fermi_level_percent": {"Ni 3d": 48, "B 2p": 19, "La 5d": 19, "La 4f": 3, "the rest": 12}, "states_at_the_fermi_level_per_eV_per_atom_of_its_element": {"La 5d": 0.44, "La 4f": 0.063, "Ni 3d": 0.44, "B 2p": 0.22}}, "structure": {"cell": {"a": 9.752, "b": 5.122, "c": 6.782, "beta": 124.88}, "sites": [["La", "4i", 0.2744, 0, 0.8527], ["Ni", "2a", 0, 0, 0], ["Ni", "8j", 0.0776, 0.2525, 0.3746], ["B", "4i", 0.2213, 0, 0.3404], ["B", "4i", 0.403, 0, 0.3646]], "relaxed_in": "r²SCAN", "starting_structure": "a measured one from the Crystallography Open Database"}, "ground_state": {"method": "r²SCAN", "program": "our DFT code", "energy_above_hull_meV_per_atom": 3, "magnetic_order": "none"}, "notes_on_the_results": {"notes": ["Within 1.5 eV of the Fermi level the density of states, per eV and atom and averaged over about 0.1 eV, is highest (2.04) at the lower end of that range. Within 1.5 eV of the Fermi level it is lowest (0.27) at +0.50 eV."]}, "run_times": {"this_property": ["Our DFT code, r²SCAN single point with density of states (11 atoms, 8×8×8 k-mesh, 15×15×15 k-mesh for the density of states): 93 s on 16 vCPUs (Intel Xeon)."]}}